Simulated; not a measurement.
{"formula": "Zr3Fe", "space_group": "C2/m", "property": "surface energy and work function", "of": {"face": "(1 0 0)", "termination": "Zr, with 2 Zr at 0.72 Å beneath it as cut"}, "method": {"name": "r²SCAN on a slab", "program": "dft", "known_error": "In our r²SCAN tests on four faces of Fe and Ni, work functions were 0.25 to 1.0 eV too low, and Fe's mean surface energy matched measurement; other magnets' are untested."}, "notes": ["The slab was started in the crystal's magnetic order, and no other was tried at the face.", "The surface stress is rough: in our test on one face of a metal, it went from 0.8 to 1.9 N/m with the mesh and the thickness.", "The moments are sizes, for each element's outermost atoms, however deep those lie. Each is within a sphere whose radius is about 0.4 of its atom's shortest bond, so a change in that bond at the face changes the value by that alone.", "The cut breaks 34.2 Zr–Zr (3.13 to 3.31 Å) and 6.8 Zr–Fe (3.42 Å) bonds per nm², for the two new faces together.", "The slab is bare and stoichiometric. A learned potential (PET-OMat) chose its cut and starting positions, from which r²SCAN relaxed it. A reconstruction may have been missed, and no other thickness was tried.", "The remaining notes are on the crystal's structure and ground state.", "r²SCAN puts the magnetic metals Cr, Fe and Co too low in energy beside many of their compounds, so one that has been made can seem unstable, most of all where that element is among its competing phases.", "r²SCAN can give a metal moments that are too large, or that the real one lacks, and can choose the wrong order."], "caution": "The crystal's structure or ground state is in some doubt; see the notes after the results.", "structure": {"cell": {"a": 11.049, "b": 3.307, "c": 8.852, "beta": 91.86}, "sites": [["Zr", "4i", 0.0717, 0, 0.2599], ["Zr", "4i", 0.3594, 0, 0.4363], ["Zr", "4i", 0.3662, 0, 0.0535], ["Fe", "4i", 0.2381, 0, 0.7634]], "relaxed_in": "r²SCAN", "starting_structure": "a measured one from the Crystallography Open Database", "slab": {"atoms": 32, "thickness_A": 11.0, "surface_cell": {"a": 3.31, "b": 17.7, "gamma": 90.0}}}, "values": {"surface_energy_J_per_m2": 1.41, "work_function_eV": 3.69, "tensile_surface_stress_averaged_over_directions_N_per_m": 0.9, "outer_atoms_move_out_from_slab_middle_A": {"Zr": -0.18}, "moment_within_spheres_of_topmost_atoms_μB": {"Fe": 1.36}, "their_moment_within_spheres_in_the_crystal_μB": {"Fe": 1.71}}, "ground_state": {"method": "r²SCAN", "program": "dft", "energy_above_hull_meV_per_atom": 77, "magnetic_order": "antiferromagnetic"}, "notes_on_the_results": {"notes": ["The remaining notes are on the crystal's structure and ground state.", "The crystal's relaxation began in space group Cmcm with 8 atoms in the primitive cell, and didn't keep that symmetry.", "Against the structure on which the magnetic orders were first compared, the lowest one's relaxation strains the crystal by up to 1.6% and shifts atoms by up to 0.12 Å."]}, "run_times": {"this_property": ["The learned potential PET-OMat, first guess at the structure, which DFT may not use (16 atoms): 7 s on 4 vCPUs (Intel Xeon).", "The learned potential PET-OMat, screening and relaxations of candidate slabs, 3 runs (at most 96 atoms): from 45 s (1 face) to 2.8 min (14 faces) on 16 vCPUs (AMD EPYC), summing to 4.5 min.", "r²SCAN relaxation in a fixed cell, 4 runs (32 atoms, spin-polarised, cell with vacuum): from 2.0 min (33 k-points, 6 steps) to 3.6 min (44 k-points, 6 steps) on 16 vCPUs (AMD EPYC), summing to 11 min.", "r²SCAN single point, 7 runs (spin-polarised): from 86 s (32 atoms, 85 k-points, cell with vacuum) to 3.3 min (32 atoms, 102 k-points, cell with vacuum) on 16 vCPUs (AMD EPYC), summing to 16 min.", "Together these used 8.3 vCPU-hours.", "These runs were for 4 cuts of its faces together."]}}